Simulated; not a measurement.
{"formula": "K2PaNpN4", "space_group": "P2/m", "property": "orbital make-up of the electronic states", "method": {"name": "r²SCAN, with Löwdin's projections of the states", "program": "our DFT code", "known_error": "In our tests on 61 crystals, our DFT code and VASP agreed within 0.05 eV on a centre and 1 point on a share nine times in ten, but another choice of orbitals often changes a share by 10 to 60% of itself, and typically moves a centre by 0.1 eV, or by 0.3 for an early metal's d and 0.7 for a metal's p."}, "notes": ["Our DFT code projects the states on free atoms' orbitals, made orthogonal by Löwdin's method, and our own script averages over energy, so counts and shares are approximate.", "A shell's centre is the mean energy of the middle 80% of its filled states, over all its element's atoms, and its marks are the means around their 10% and 90% points. Its count includes its share of the bonds, so a formally empty shell has one too.", "What a shell has below the lowest energy that is counted, as in the 2s bands of N, O and F, is left out, so its count can be short.", "Energies are from the valence-band top, and states are counted down to −12 eV, or −17 for K 3p. A shell may have gaps between its marks, so its centre is a mean and needn't be a level. Weight in a distant band can pull a mark far out, and the centre too.", "In reality the 5f states of Pa and Np are much changed by spin–orbit coupling and by correlation, which are left out, so their figures are only a rough guide.", "The shares of the highest filled and the lowest empty state are means over any states that are degenerate with them. Those within 0.3 eV can differ, since a flatter band nearby can outweigh that state.", "The rest of the states lies in shells that aren't named, such as most elements' outer s, or in no orbital, as between the atoms. Most metals' empty p shells aren't projected on, so their neighbours' counts and shares take in part of that weight.", "The d shells of Pa and Np are wide enough to take in part of the neighbours' states, so their weight in the filled states can be too high.", "The remaining notes are on the crystal's structure and ground state.", "Few compounds of Pa have been made, so a missing competing phase is likelier than usual.", "A partly filled 5f shell has several states in r²SCAN, and a calculation can end in one that is up to 0.1 eV per atom above the lowest, with another gap and another ranking of the magnetic orders.", "The ground state's moments on neptunium are the spins alone, without the orbital moments that spin–orbit coupling brings. The real moments on neptunium, and their order, may be quite different, or they may vanish.", "r²SCAN puts the filled 5f levels of neptunium too high and the empty ones too low, so the real gap may be much wider than r²SCAN's.", "With spin–orbit coupling a gap in r²SCAN is usually too narrow, so it needn't be nearer the real one than the gap without.", "r²SCAN can choose the wrong magnetic order, or give one to a crystal that really has none."], "caution": "The crystal's structure or ground state is in some doubt; see the notes after the results.", "structure": {"cell": {"a": 6.064, "b": 3.647, "c": 6.615, "beta": 105.75}, "sites": [["K", "1a", 0, 0, 0], ["K", "1e", 0.5, 0.5, 0], ["Pa", "1f", 0, 0.5, 0.5], ["Np", "1g", 0.5, 0, 0.5], ["N", "2m", 0.2408, 0, 0.6607], ["N", "2n", 0.2642, 0.5, 0.3359]], "relaxed_in": "r²SCAN", "starting_structure": "a calculated one from the Alexandria database"}, "values": {"filled_shells": {"K 3p": {"electrons_per_atom": 6.0, "centre_eV": -14.86, "lower_mark_eV": -15.2, "upper_mark_eV": -14.6}, "Pa 6d": {"electrons_per_atom": 1.9, "centre_eV": -3.21, "lower_mark_eV": -4.7, "upper_mark_eV": -1.9}, "Pa 5f": {"electrons_per_atom": 1.6, "centre_eV": -1.97, "lower_mark_eV": -4.4, "upper_mark_eV": -1.0}, "Np 6d": {"electrons_per_atom": 1.8, "centre_eV": -3.15, "lower_mark_eV": -5.8, "upper_mark_eV": -1.8}, "Np 5f": {"electrons_per_atom": 3.8, "centre_eV": -1.21, "lower_mark_eV": -2.8, "upper_mark_eV": -0.1}, "N 2p": {"electrons_per_atom": 3.9, "centre_eV": -2.56, "lower_mark_eV": -3.9, "upper_mark_eV": -1.4}}, "shares_within_0.3_eV_of_the_valence_band_top_percent": {"Np 5f": 80, "N 2p": 12, "Pa 5f": 4, "Pa 6d": 1, "Np 6d": 1, "the rest": 2}, "shares_within_0.3_eV_of_the_conduction_band_bottom_percent": {"Np 5f": 71, "Pa 5f": 12, "N 2p": 7, "Pa 6d": 5, "Np 6d": 2, "the rest": 4}, "shares_of_the_highest_filled_state_percent": {"Np 5f": 70, "N 2p": 19, "Pa 5f": 8, "the rest": 3}, "shares_of_the_lowest_empty_state_percent": {"Np 5f": 43, "Pa 5f": 29, "N 2p": 13, "the rest": 15}, "other_spins_edge_below_the_valence_band_top_eV": 0.52, "other_spins_edge_above_the_conduction_band_bottom_eV": 0.36, "top_and_bottom_have_opposite_spins": false}, "ground_state": {"method": "r²SCAN", "program": "our DFT code", "energy_above_hull_meV_per_atom": 32, "magnetic_order": "ferromagnetic", "kind_of_order_is_decided_in_this_method": false}, "notes_on_the_results": {"notes": ["The highest energy at which K 3p holds most of the states is −14.58 eV, with no empty range between that and the next filled states.", "The remaining notes are on the crystal's structure and ground state.", "The magnetic order is undecided, since the lowest states are too close to rank with confidence.", "The gap depends on the order: in r²SCAN and on the same k-points, another state, with opposed spins and no net moment, has a gap that is 0.15 eV wider."]}, "run_times": {"this_property": ["Our DFT code, r²SCAN single point with density of states (8 atoms, 200 k-points, 1,350-point k-mesh for the density of states, spin-polarised): 74 s on 16 vCPUs (Intel Xeon)."]}}